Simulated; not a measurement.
{"formula": "U2Co2In", "space_group": "P4/mbm", "property": "optical response and colour of a metal", "method": {"name": "r²SCAN", "program": "dft", "known_error": "In our tests on 21 metals, its reflectance near 633 nm missed the measured one by 4 percentage points in the median, but by 19 to 28 in copper, TiN and AuAl₂, and in an earlier test by 38 in VN."}, "notes": ["The spectrum is that of independent particles, without local fields or spin–orbit coupling. The free electrons' damping isn't calculated, but taken as 0.1 eV. The transitions between bands are smeared by 0.1 eV, and their lifetimes, which would smooth peaks and dips, are left out.", "A reflectance is a flat surface's at normal incidence, and the colour is that of its mirror reflection in daylight. They and ε are means over polarisations. The film is free-standing and has that mean ε, and the sunlight is AM1.5G. The sphere is far smaller than the wavelength, and a value for a range is a mean over photon energy.", "These are the figures of the magnetic order that is given, and can change much with that order. The plasma energy and colour can be far off if the moments are false. Correlation, which makes the electrons of a narrow f band heavier, is left out, so the real plasma energies are probably lower. r²SCAN misplaces the f levels of uranium, so the transitions from or to them are unreliable.", "The lowest plasmon is taken as the first energy at which ε₁ rises through zero with an ε₂ under 2, or under 5 if that zero is sharp. The strongest peak of energy loss can lie far higher. Over 8 eV ε₁ often grazes zero, so the plasmon can be many eV wide, and another zero could have counted. Its energy hasn't been tested against measurement.", "The remaining notes are on the crystal's structure and ground state.", "r²SCAN puts the magnetic metals Cr, Fe and Co too low in energy beside many of their compounds, so one that has been made can seem unstable, most of all where that element is among its competing phases.", "A partly filled 5f shell has several states in r²SCAN, and a calculation can end in one that is up to 0.1 eV per atom above the lowest, with another gap and another ranking of the magnetic orders. In our tests, r²SCAN's volumes for metals with moments on uranium ran from 4% too small to 7% too large.", "DFT can miss strong correlation in the 5f bands of uranium, so the real states at the Fermi level may be quite different.", "r²SCAN can give a metal moments that are too large, or that the real one lacks, and can choose the wrong order."], "caution": "The crystal's structure or ground state is in some doubt; see the notes after the results.", "values": {"unscreened_plasma_energy_of_free_electrons_eV": 3.09, "least_unscreened_plasma_energy_over_polarisations_eV": 2.99, "polarisation_of_plasmon_and_onset": "none, as they are those of the mean ε", "lowest_plasmon_eV": 14.43, "interband_onset_eV": null, "reflectance_percent": {"450 nm": 54, "550 nm": 58, "633 nm": 59, "650 nm": 59}, "permittivity_at_633_nm": {"ε1": -0.7, "ε2": 27}, "interband_ε2": {"0.5 eV": 93, "0.75 eV": 54, "1 eV": 39, "1.25 eV": 34, "1.5 eV": 33, "2 eV": 27, "3 eV": 17, "5 eV": 11}, "plasmonic_quality_−ε1/ε2_at_633_nm": 0.03, "colour_CIELAB": {"L*": 81, "a*": 0, "b*": 4, "C*": 4}, "sunlight_absorbed_by_an_opaque_piece_percent": 40, "daylight_through_a_10_nm_film_percent": 18, "width_of_hyperbolic_range_eV": 0.0, "absorption_of_a_small_sphere_in_water_um2_per_um3": {"400 to 700 nm": 13, "700 to 1350 nm": 4.1}, "mean_interband_ε2_from_800_to_2500_nm": 46}, "structure": {"cell": {"a": 7.436, "c": 3.39}, "sites": [["U", "4g", 0.1625, 0.6625, 0], ["Co", "4h", 0.3615, 0.8615, 0.5], ["In", "2b", 0, 0, 0.5]], "relaxed_in": "r²SCAN", "starting_structure": "a calculated one from the Materials Project"}, "ground_state": {"method": "r²SCAN", "program": "dft", "energy_above_hull_meV_per_atom": 97, "magnetic_order": "ferrimagnetic"}, "notes_on_the_results": {"notes": ["The free electrons' plasma energy is 3.09 eV (3.0 across c and 3.3 along c). The mean ε₁ first rises through zero at 1.09 eV, but with an ε₂ of 36 that is too damped to count as a plasmon. The lowest zero that is sharp, or has little loss, is the plasmon at 14.43 eV.", "The mean ε₂ of the transitions between bands is already over 1 at 0.3 eV, the lowest energy that is looked at, so no onset is given. A clear window, in which it stays under 1 just above the plasmon, is looked for only where the plasmon lies under 5 eV.", "At 633 nm, by axis, ε is −3.0 + 29i across c and 3.9 + 24i along c. Depending on the polarisation, it reflects 61% across c and 54% along c, a contrast of 7 points.", "The absorption of a small sphere of it in water has no strong, clear peak between 0.5 and 5 eV, but rises to 50 μm² per μm³ by 5 eV. The sphere's plasmon needs ε₁ near −3.5 and a small ε₂.", "From 1.76 eV to 3.01 eV, ε₁ is negative for one polarisation and positive for another, and that is the widest of several such stretches. But to count as hyperbolic it has to be larger in size than ε₂ in both, and no such range is 0.05 eV wide. Within that stretch it comes nearest at 2.06 eV, where ε is −3.9 + 27i across c and 3.6 + 24i along c.", "The remaining notes are on the crystal's structure and ground state.", "The ground state's moments on uranium are the spins alone, without the orbital moments that spin–orbit coupling brings. The real moments on uranium, and their order, may be quite different, and in many such metals they vanish."]}, "run_times": {"this_property": ["r²SCAN single point with independent-particle optics (10 atoms, 450 k-points, 123 empty bands, spin-polarised): 99 min on 4 vCPUs (AMD EPYC)."]}}